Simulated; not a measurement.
{"formula": "Rh", "space_group": "Fm-3m", "property": "the elastic constants, and the bulk, shear and Young's moduli", "method": {"name": "small strains, starting from the crystal as relaxed in r²SCAN+rVV10", "program": "our DFT code", "run_in": "r²SCAN+rVV10", "as_run": ["Our DFT code strained the relaxed crystal, in r²SCAN+rVV10."], "in_general": "The cell is strained slightly along each independent direction, its atoms are relaxed, and the elastic constants are read from the stresses, in the ground state's own method and magnetic order. The moduli are Hill's means for a dense polycrystal at 0 K. They say how a perfect crystal gives at first, and nothing of when it yields or breaks. Our DFT code, VASP or ABINIT gives the forces and stresses, and our own scripts fit the constants to them. Outside our DFT code they also relax the atoms, and they correct VASP's stress for its cutoff."}, "notes": ["Our DFT code strained the relaxed crystal, in r²SCAN+rVV10."], "structure": {"cell": {"a": 3.788}, "sites": [["Rh", "4a", 0, 0, 0]], "relaxed_in": "r²SCAN+rVV10", "starting_structure": "a measured one from the Crystallography Open Database"}, "values": {"bulk_modulus_in_GPa": 295, "shear_modulus_in_GPa": 169, "Young's_modulus_in_GPa": 426}, "notes_on_the_results": {"notes": ["Elastic constants in GPa (atoms relaxed under strains of about 2%): C₁₁ = 464, C₁₂ = 211, C₄₄ = 205.", "A polycrystal, by Hill's mean: bulk modulus 295 GPa, shear modulus 169 GPa, Young's modulus 426 GPa, Poisson's ratio 0.26."]}, "run_times": {"this_calculation": ["Our DFT code, r²SCAN+rVV10 relaxation in a fixed cell for the elastic constants, 2 runs (1 atom, 30×30×30 k-mesh, 1 step): 8 to 13 s each on 16 vCPUs (AMD EPYC)."]}}